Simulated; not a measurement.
{"formula": "Sc11Nb3O24", "space_group": "P1", "property": "point defect", "of": {"defect": "interstitial Sc"}, "method": {"name": "HSE06 supercell at one k-point, with the atoms held where r²SCAN left them after a search in PBEsol, and corrected for its size, with a higher spin's energy counted from its closed shell's by a second code", "program": "VASP 6.6.1, with our DFT code for the band gap and the permittivities, our DFT code for the energy of a higher spin against its closed shell, and pydefect 0.10.1 for the correction", "known_error": "This sort of defect wasn't checked systematically, but donors' levels deeper than 0.1 eV were 0.3 eV from measured ones on average, and anion vacancies' 0.5 eV. None of those checks against measurement had a state whose energy was counted from its closed shell's by a second code, as one is here."}, "notes": ["Charges from +3 to +1 were calculated, in a supercell of 228 atoms whose images lie 9.3 Å apart. There, at one mean-value k-point, away from Γ, VASP relaxed eight defect structures with PBEsol, and then, with r²SCAN, the best at each charge that the defect held. A relaxation stops, often at its first step in the second functional, once it is predicted to gain under 4 meV more in the first or 8 meV in the second, and that gain is counted. One that runs out of steps may have up to 50 meV left. The size correction (after Kumagai and Oba) uses a static permittivity of 24 to 32 by axis.", "Where Sc has a partly filled d or f shell, its levels are less sure, since its structures and spins come from semilocal functionals, and a hybrid too can misplace such a shell.", "In such a compound of Nb, HSE06's gap may be too wide as well as too narrow, and the levels' depths err with it.", "The remaining notes are on the crystal's structure and ground state.", "In a wide-gap oxide of Ti, V, Nb, Ta, Mo or W, the gap in r²SCAN is typically 0 to 15% below the measured edge of absorption, by our tests."], "caution": "Some of these results are doubtful; see the notes after them.", "values": {"host_band_gap_eV": 4.52, "stable_charges": [3, 2, 1, 0], "further_charges_may_be_stable": true, "transition_levels": [{"charges": "+3/+2", "above_valence_band_eV": 3.38, "below_conduction_band_eV": 1.14}, {"charges": "+2/+1", "above_valence_band_eV": 3.65, "below_conduction_band_eV": 0.88}, {"charges": "+1/0", "above_valence_band_eV": null, "below_conduction_band_eV": null}]}, "structure": {"cell": {"a": 6.071, "b": 6.115, "c": 23.563, "alpha": 92.93, "beta": 92.93, "gamma": 99.26}, "sites": [["Sc", "1a", 0, 0, 0], ["Sc", "1a", 0.0055, 0.8263, 0.1546], ["Sc", "1a", 0.0232, 0.6618, 0.3032], ["Sc", "1a", 0.0427, 0.3941, 0.5692], ["Sc", "1a", 0.0479, 0.1536, 0.8674], ["Sc", "1a", 0.2276, 0.7498, 0.687], ["Sc", "1a", 0.234, 0.5146, 0.9823], ["Sc", "1a", 0.2733, 0.8998, 0.5533], ["Sc", "1a", 0.2733, 0.4138, 0.1175], ["Sc", "1a", 0.3013, 0.6387, 0.8267], ["Sc", "1a", 0.477, 0.0064, 0.9364], ["Sc", "1a", 0.4869, 0.7766, 0.2312], ["Sc", "1a", 0.5118, 0.5088, 0.4986], ["Sc", "1a", 0.5145, 0.1569, 0.8043], ["Sc", "1a", 0.5517, 0.6571, 0.3664], ["Sc", "1a", 0.7315, 0.2608, 0.1857], ["Sc", "1a", 0.7381, 0.0229, 0.4815], ["Sc", "1a", 0.7719, 0.4114, 0.0548], ["Sc", "1a", 0.8048, 0.1451, 0.326], ["Sc", "1a", 0.8108, 0.91, 0.6149], ["Sc", "1a", 0.9805, 0.5099, 0.4354], ["Sc", "1a", 0.9827, 0.2716, 0.7312], ["Nb", "1a", 0.2561, 0.2452, 0.2491], ["Nb", "1a", 0.2724, 0.0849, 0.404], ["Nb", "1a", 0.5113, 0.3189, 0.6517], ["Nb", "1a", 0.5437, 0.8928, 0.0755], ["Nb", "1a", 0.7535, 0.7491, 0.7492], ["Nb", "1a", 0.7675, 0.5817, 0.9041], ["O", "1a", 0.0245, 0.6197, 0.7584], ["O", "1a", 0.0499, 0.5076, 0.8791], ["O", "1a", 0.0536, 0.7042, 0.608], ["O", "1a", 0.0845, 0.3039, 0.0453], ["O", "1a", 0.1282, 0.1694, 0.172], ["O", "1a", 0.1532, 0.1177, 0.3217], ["O", "1a", 0.1628, 0.7614, 0.3865], ["O", "1a", 0.1593, 0.8335, 0.2342], ["O", "1a", 0.1938, 0.6028, 0.5061], ["O", "1a", 0.2252, 0.2024, 0.946], ["O", "1a", 0.2327, 0.407, 0.6796], ["O", "1a", 0.2357, 0.3003, 0.7982], ["O", "1a", 0.2945, 0.865, 0.0103], ["O", "1a", 0.2966, 0.9541, 0.8564], ["O", "1a", 0.3054, 0.7625, 0.1238], ["O", "1a", 0.3386, 0.536, 0.2941], ["O", "1a", 0.3734, 0.4078, 0.4135], ["O", "1a", 0.388, 0.0683, 0.4811], ["O", "1a", 0.4028, 0.0089, 0.6422], ["O", "1a", 0.4027, 0.3687, 0.5769], ["O", "1a", 0.4438, 0.8414, 0.7572], ["O", "1a", 0.4663, 0.6496, 0.9218], ["O", "1a", 0.4731, 0.4564, 0.1962], ["O", "1a", 0.4883, 0.555, 0.0481], ["O", "1a", 0.5304, 0.1952, 0.1043], ["O", "1a", 0.5327, 0.1291, 0.2585], ["O", "1a", 0.5559, 0.0115, 0.3788], ["O", "1a", 0.5919, 0.8156, 0.5481], ["O", "1a", 0.6299, 0.6677, 0.6707], ["O", "1a", 0.6456, 0.3273, 0.7331], ["O", "1a", 0.6525, 0.6142, 0.822], ["O", "1a", 0.6539, 0.2591, 0.8876], ["O", "1a", 0.6823, 0.0989, 0.0081], ["O", "1a", 0.6976, 0.9175, 0.1693], ["O", "1a", 0.7291, 0.71, 0.446], ["O", "1a", 0.7413, 0.8057, 0.296], ["O", "1a", 0.791, 0.3635, 0.505], ["O", "1a", 0.8019, 0.4606, 0.3561], ["O", "1a", 0.8102, 0.2613, 0.632], ["O", "1a", 0.8316, 0.0376, 0.7946], ["O", "1a", 0.852, 0.8461, 0.0719], ["O", "1a", 0.8632, 0.9067, 0.9145], ["O", "1a", 0.8897, 0.568, 0.9808], ["O", "1a", 0.9134, 0.488, 0.1365], ["O", "1a", 0.9455, 0.3479, 0.2563], ["O", "1a", 0.9725, 0.1528, 0.421], ["O", "1a", 0.9734, 0.9499, 0.6994], ["O", "1a", 0.998, 0.0534, 0.5482]], "relaxed_in": "r²SCAN", "starting_structure": "a calculated one from the Materials Project"}, "ground_state": {"method": "r²SCAN", "program": "our DFT code", "energy_above_hull_meV_per_atom": 12, "magnetic_order": "none"}, "notes_on_the_results": {"notes": ["VASP then ran HSE06 on three of the defect's structures and on the perfect cell, with the atoms held. Those are the states that were stable in r²SCAN or might become so, with any other spin that lay lowest in PBEsol but that neither of the two could hold, and the hybrid hasn't tested any other charge. The valence-band top is the perfect cell's highest level, moved by r²SCAN's step from its k-point to the true top, and the gap of 4.5 eV is HSE06's by our DFT code.", "As the Fermi level rises through the gap, the defect's charge goes from +3 to +2, then +1, then 0. (+3/+2) lies 3.38 eV above the valence-band top and 1.14 eV below the conduction-band bottom. (+2/+1) lies 3.65 eV above the valence-band top and 0.88 eV below the conduction-band bottom. (+1/0) isn't settled: at a charge of 0, a further electron may well be held like the one before it, but this method can't show by how much. It isn't known whether the defect can turn negative.", "At a charge of +3, it has 6 O at 2.00 to 2.05 Å. At a charge of +2, with one unpaired electron and 82% of the atoms' spin on one Nb, it has 6 O at 2.02 to 2.08 Å. At a charge of +1, with two unpaired electrons and 73% of the atoms' spin on two Nb, it has 6 O at 2.01 to 2.07 Å.", "Where a closed shell's last filled and first empty orbitals lay close in energy and were at least partly localised, our DFT code relaxed it in r²SCAN both without spin and as a triplet. For the charge of +1, where they lay 0.12 eV apart, the triplet puts an electron into the conduction band, and so isn't counted as a state of the defect; its total energy is 0.27 eV lower than the closed shell's. With the true, wider gap the defect might hold such a triplet, so the spin at +1 is unsure in r²SCAN. Our DFT code then ran HSE06 on both spins, each held at its own structure in r²SCAN. The higher spin's energy is VASP's for the closed shell plus our DFT code's difference, and its atoms' spins are our DFT code's, by Hirshfeld's partition. In HSE06 the triplet at +1 is 0.69 eV lower than the closed shell, and takes its place. At the closed shell's structure instead, the triplet puts a carrier into a band. No state with opposed spins and no net moment was sought.", "Each charge's spin was chosen at a k-point that splits degenerate levels, and in PBEsol unless another came close there or a triplet was run as above, so a higher one may be the true one. Only its likeliest places were calculated, so a lower one may have been missed. Only the nearest neighbours are listed, so longer bonds may be left out.", "Another form of this crystal is 4 meV per atom lower, so this one may be unstable to a distortion that this supercell can't hold."]}, "run_times": {"this_property": ["Our DFT code, r²SCAN single point (76 atoms, 16 k-points): 23 s on 16 vCPUs (AMD EPYC).", "Our DFT code, HSE06 single point with band energies (76 atoms, 9 k-points, bands at 4 k-points): 12 min on 32 vCPUs (AMD EPYC).", "Our DFT code, r²SCAN single point with band energies (76 atoms, 30 k-points, bands at 4 k-points): 50 s on 16 vCPUs (AMD EPYC).", "Our DFT code, r²SCAN DFPT Γ-point phonons, permittivity and Born charges with their ground state (76 atoms, 16 k-points, further k-points of its own for the field's response): 90 min on 16 vCPUs (AMD EPYC).", "pydefect, finite-size charge corrections, 17 runs: 3 to 5 s each on 4 vCPUs, summing to 65 s.", "Our DFT code, r²SCAN relaxation of a supercell's atoms, to compare its spins (229 atoms, 1 k-point, 6 steps): 23 min on 4 vCPUs (Intel Xeon).", "Our DFT code, r²SCAN relaxation of a supercell's atoms, to compare its spins (229 atoms, 1 k-point, spin-polarised, 8 steps): 18 min on 16 vCPUs (Intel Xeon).", "Our DFT code, HSE06 single point of a supercell, to compare its spins, 3 runs (229 atoms, 1 k-point): from 7.2 min to 13 min (spin-polarised) on 16 vCPUs (Intel Xeon), summing to 33 min.", "Its runs, timed or not, include those on the perfect crystal, and the semilocal search for the defect's structures."]}}